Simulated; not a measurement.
{"formula": "C14H32B2MnO18", "space_group": "P-1", "property": "magnetic ordering temperature, exchange couplings and magnons", "method": {"name": "r²SCAN+rVV10 fit to collinear orders' energies, with a classical Monte Carlo", "program": "The DFT code and UppASD 6.0.2", "known_error": "On insulators in our tests, it came within a quarter of the measured ordering temperature for 8 of 17, and was mostly too high."}, "notes": ["These values belong to the calculated collinear order, which may well not be the real one, and another order would have others.", "The couplings are from the energies of collinear orders, with the relaxed crystal held. 12 runs were made, in cells of up to 134 atoms. The k-meshes have 8 to 12 points.", "The model leaves out anisotropy, which can hold a collinear order against a small gain.", "The Curie–Weiss temperature is much rougher than an ordering temperature, and can have the wrong sign where couplings compete.", "A coupling's neighbours are the number of such pairs that an atom of its first site has, on average.", "With the same couplings, quantum spins S would have mean-field and Curie–Weiss temperatures (S + 1)/S times as large as these classical ones.", "For Cr, Mn, Fe and Ni, r²SCAN's couplings are about 1.2 to 2.2 times too strong (judging by Alaei et al., arXiv:2504.15764). Classical spins order too low, which partly hides that in the temperature.", "The remaining notes are on the crystal's structure and ground state.", "Without a U, the gap in r²SCAN+rVV10 of a compound with moments on an open d shell can be several times too narrow.", "r²SCAN+rVV10 can choose the wrong magnetic order, or give one to a crystal that really has none."], "caution": "Some of these results are doubtful; see the notes after them.", "values": {"curie_temperature_K": null, "mean_field_temperature_K": null, "curie_weiss_temperature_K": 0.11, "model_keeps_the_order": false, "magnon_bandwidth_meV": null, "mean_spins_with_what_they_induce_μB": {"Mn": 5.0}, "chief_couplings": [{"pair": "Mn–Mn", "distance_Å": 6.56, "neighbours": 2, "J_meV": 0.02}, {"pair": "Mn–Mn", "distance_Å": 9.56, "neighbours": 2, "J_meV": 0.0}]}, "structure": {"cell": {"a": 6.556, "b": 9.564, "c": 9.76, "alpha": 98.44, "beta": 92.1, "gamma": 107.3}, "sites": [["Mn", "1a", 0, 0, 0], ["H", "2i", 0.007, 0.8933, 0.3698], ["H", "2i", 0.0736, 0.2867, 0.9565], ["H", "2i", 0.1745, 0.7849, 0.0578], ["H", "2i", 0.1803, 0.2247, 0.2488], ["H", "2i", 0.184, 0.0641, 0.2718], ["H", "2i", 0.1895, 0.3273, 0.5178], ["H", "2i", 0.2114, 0.839, 0.3604], ["H", "2i", 0.2065, 0.3307, 0.7714], ["H", "2i", 0.2354, 0.4395, 0.1857], ["H", "2i", 0.239, 0.0234, 0.5495], ["H", "2i", 0.2842, 0.0464, 0.8084], ["H", "2i", 0.3422, 0.6831, 0.2186], ["H", "2i", 0.3951, 0.1711, 0.6355], ["H", "2i", 0.3636, 0.8027, 0.5875], ["H", "2i", 0.3743, 0.8058, 0.8394], ["H", "2i", 0.4202, 0.1378, 0.943], ["B", "2i", 0.2762, 0.56, 0.3722], ["C", "2i", 0.23, 0.4324, 0.5884], ["C", "2i", 0.2381, 0.4336, 0.7305], ["C", "2i", 0.2764, 0.5645, 0.5332], ["C", "2i", 0.2915, 0.5682, 0.8224], ["C", "2i", 0.3033, 0.5689, 0.975], ["C", "2i", 0.3278, 0.6982, 0.6266], ["C", "2i", 0.3348, 0.7008, 0.7694], ["O", "2i", 0.041, 0.8093, 0.0701], ["O", "2i", 0.1497, 0.1215, 0.2045], ["O", "2i", 0.1636, 0.9258, 0.388], ["O", "2i", 0.2235, 0.4277, 0.2852], ["O", "2i", 0.2475, 0.4475, 0.0202], ["O", "2i", 0.2623, 0.0917, 0.639], ["O", "2i", 0.3067, 0.045, 0.9081], ["O", "2i", 0.3346, 0.6933, 0.3222], ["O", "2i", 0.3682, 0.6934, 0.0564]], "relaxed_in": "r²SCAN+rVV10", "starting_structure": "a measured one from the Crystallography Open Database"}, "ground_state": {"method": "r²SCAN+rVV10", "program": "dft", "energy_above_hull_meV_per_atom": 99, "magnetic_order": "ferromagnetic", "kind_of_order_is_decided_in_this_method": false}, "notes_on_the_results": {"notes": ["They are fitted to E = −Σ J e·e over pairs of unit vectors, so a positive J favours parallel spins. There are 3 couplings, out to 9.8 Å, which take in those of longer bonds. Of the couplings, 1 is too small to tell from none, and taken as none. The fit misses the energies by 0.00 meV per spin, where those energies span 0.04 meV per spin.", "All of one atom's couplings add up to: Mn +0.03 meV.", "Cooled in UppASD, the model ends in a spiral or canted state, under 0.01 meV per spin below this order. That gain is 25.3% of the cooled state's energy. In that state the Mn–Mn pairs at 9.56 Å that are parallel in this order have a mean cosine of −1.00.", "In a classical Monte Carlo (UppASD) the cooled state orders at 0.04 K, against 0.15 K in mean field. Since that state isn't the collinear order that was calculated, neither of its temperatures is given as a value. In one direction its order has next to no stiffness, since its layers or chains are hardly coupled or since couplings cancel, and a lone layer or chain of such spins never quite orders. So the Monte Carlo's figure is only an estimate: the temperature at which the order spreads across the finite sample that was simulated, or across one of its layers. Whether and where the real crystal orders would depend on its anisotropy and on quantum fluctuations, which are left out.", "The remaining notes are on the crystal's structure and ground state.", "Its volume ends 6% smaller than in the measured structure from which it began. The calculation leaves out thermal and zero-point expansion.", "The magnetic order is undecided, since the lowest states are too close to rank with confidence."]}, "run_times": {"this_property": ["r²SCAN+rVV10 single point, 12 runs (134 atoms, spin-polarised): from 17 s (12 k-points) to 68 s (8 k-points) on 16 vCPUs, summing to 8.3 min.", "UppASD, classical Heisenberg Monte Carlo temperature scan with the model's ground state (1 spin and 2 couplings per cell, supercells of some thousands of spins): 38 s on 16 vCPUs (Intel Xeon).", "Together these used 2.4 vCPU-hours."]}}